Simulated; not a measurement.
{"formula": "Y2MnSnO6", "space_group": "R3", "property": "electric field gradients and quadrupole couplings", "method": {"name": "r²SCAN+U (U = 1.7 eV on Mn)", "program": "dft", "known_error": "In our tests on 74 crystals, none a known magnet or with a U, 83 quadrupole couplings lay typically 10% from the measured ones, but small ones can be far off, and in four salts with nearly degenerate d orbitals Fe's Mössbauer splittings were mostly 1.6 to 3 times too large."}, "notes": ["The gradients are for atoms at rest. Vzz is the tensor's principal value of largest size. A coupling is the size of eQVzz/h, for the isotope's tabulated quadrupole moment Q (Stone, IAEA, INDC(NDS)-0833, 2021). A site's number counts its element's sites in the structure's order.", "Spin–orbit coupling is left out, which can move the gradients at and beside Sn. In our tests it moved some heavy elements' by next to nothing, and Bi's in Bi₂Se₃ by over half.", "The gradients are those of the magnetic state, whose order, uneven filling of the orbitals or slight distortion can give a site a gradient or an asymmetry that the structure's symmetry forbids. Where it makes a site's atoms differ, the largest is given. An NQR line leaves out the hyperfine field of that order, which would split it.", "The remaining notes are on the crystal's structure and ground state.", "In our tests on oxides of divalent Mn or Ni, the gap in r²SCAN with a U was mostly too narrow, by up to 1.8 eV.", "r²SCAN+U can choose the wrong magnetic order, or give one to a crystal that really has none."], "values": {"sites": {"Y1": {"Vzz_1e21_V_per_m2": 8.84, "asymmetry": 0.0}, "Y2": {"Vzz_1e21_V_per_m2": 6.32, "asymmetry": 0.0}, "Mn": {"Vzz_1e21_V_per_m2": 2.37, "asymmetry": 0.01, "Vzz_axis": "along c", "isotope": "55Mn", "quadrupole_coupling_size_MHz": 18.9, "highest_NQR_line_MHz": 5.68}, "Sn": {"Vzz_1e21_V_per_m2": 2.0, "asymmetry": 0.01}, "O1": {"Vzz_1e21_V_per_m2": 6.38, "asymmetry": 0.05, "isotope": "17O", "quadrupole_coupling_size_MHz": 3.95, "highest_NQR_line_MHz": 1.18}, "O2": {"Vzz_1e21_V_per_m2": 4.99, "asymmetry": 0.2, "isotope": "17O", "quadrupole_coupling_size_MHz": 3.09, "highest_NQR_line_MHz": 0.919}}}, "structure": {"cell": {"a": 5.591, "c": 14.542}, "sites": [["Y", "3a", 0, 0, 0], ["Y", "3a", 0, 0, 0.4978], ["Mn", "3a", 0, 0, 0.2219], ["Sn", "3a", 0, 0, 0.7125], ["O", "9b", 0.05, 0.3446, 0.7791], ["O", "9b", 0.0592, 0.689, 0.283]], "relaxed_in": "r²SCAN+U (U = 1.7 eV on Mn)", "starting_structure": "a calculated one from the Alexandria database"}, "ground_state": {"method": "r²SCAN+U", "program": "dft", "energy_above_hull_meV_per_atom": 59, "magnetic_order": "antiferromagnetic"}, "notes_on_the_results": {"notes": ["By Löwdin's projections, Mn's d orbitals hold 5.22 electrons, and dxy + dx²−y² − (dxz + dyz)/2 − dz² is +0.01, with z along the axis of Vzz. These counts move charge from anions to cations, so they compare only between sites with like neighbours, and to about 0.03 electron. A positive imbalance makes Vzz more positive, but uneven p orbitals, which aren't counted, often outweigh it."]}, "run_times": {"this_property": ["r²SCAN+U single point with electric field gradients (20 atoms, 162 k-points, spin-polarised): 69 s on 16 vCPUs (AMD EPYC).", "r²SCAN+U single point (20 atoms, 162 k-points, spin-polarised): 88 s on 16 vCPUs (AMD EPYC).", "Together these used 42 vCPU-minutes."]}}